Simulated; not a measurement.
{"formula": "Ca6Mg5Ag", "space_group": "Cmmm", "property": "Bader charges", "method": {"name": "r²SCAN, with Bader's analysis of the density", "program": "our DFT code", "known_error": "In our tests on over 100 crystals, our DFT code's and VASP's mean charges of an element differed by 0.01 e in the median, and by about 0.3 e at most, in perchlorates, where our DFT code's match a calculation with all the electrons."}, "notes": ["A Bader charge is not an oxidation state: in a salt it's usually smaller, and in an alloy it also counts how the atoms share the space.", "Our own script averages the atoms' charges, and gives any maximum of the density on a bond between two like atoms of a non-metal or metalloid to those atoms.", "Electrons between the atoms, as in an electride, count as an atom's unless the density has a maximum there."], "structure": {"cell": {"a": 5.565, "b": 16.736, "c": 7.777}, "sites": [["Ca", "4k", 0, 0, 0.2633], ["Ca", "8n", 0, 0.3409, 0.2566], ["Mg", "2b", 0.5, 0, 0], ["Mg", "4i", 0, 0.1694, 0], ["Mg", "4j", 0, 0.1771, 0.5], ["Ag", "2c", 0.5, 0, 0.5]], "relaxed_in": "r²SCAN", "starting_structure": "a calculated one from the Alexandria database"}, "values": {"mean_charges_e": {"Ca": 1.22, "Mg": -1.1, "Ag": -1.81}, "mean_basin_volumes_Å3": {"Ca": 17.8, "Mg": 42.0, "Ag": 44.9}}, "ground_state": {"method": "r²SCAN", "program": "our DFT code", "energy_above_hull_meV_per_atom": 45, "magnetic_order": "none"}, "run_times": {"this_property": ["Our DFT code, r²SCAN single point with Bader charges (12 atoms, 270 k-points): 14 s on 16 vCPUs (AMD EPYC)."]}}